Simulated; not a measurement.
{"formula": "CaFeSi2O6", "space_group": "C2/c", "property": "relaxed structure and formation energy", "method": {"name": "r²SCAN+U (U = 2.5 eV on Fe)", "program": "dft", "known_error": "On oxides and halides with a U in our tests, it missed measured formation enthalpies by 0.03 eV per atom and volumes by 1% on average. Its competing phases and elements may have used one too. Put on one zero, their energies agreed within 0.13 meV per atom in nine of ten, but about one magnetic run in fifty ended in another state."}, "notes": ["A learned potential took the relaxation's first steps, and DFT finished it. No distortion of lower symmetry was looked for, except any that an order of spins or orbitals brings, so the crystal may be unstable against one.", "The hull is built from a list of measured and predicted phases of these elements, in the same method. Most of those were relaxed by a learned potential and then loosely by DFT, which in a few left the potential's cell as it was.", "The energies of the metals with a U, and of O₂, F₂ and Cl₂, each have a shift that is fitted to measured formation enthalpies.", "A label such as O1 counts that element's sites, in the structure's order.", "The formation energy is relative to fcc Ca, Fe's fitted energy, diamond Si and O₂'s fitted energy.", "Our list of phases has no other structure of this formula, so none was compared.", "Its gap is called direct or indirect in the zone of the magnetic cell, which is twice as large as the crystal's primitive cell and folds its bands.", "In our tests on oxides, the gap in r²SCAN with a U missed measured ones by 0.5 eV on average, and was about as often too wide as too narrow.", "r²SCAN+U can choose the wrong magnetic order, or give one to a crystal that really has none."], "caution": "Some of these results are doubtful; see the notes after them.", "structure": {"cell": {"a": 9.848, "b": 9.034, "c": 5.256, "beta": 104.67}, "sites": [["Ca", "4e", 0, 0.1999, 0.25], ["Fe", "4e", 0, 0.5912, 0.25], ["Si", "8f", 0.2117, 0.0926, 0.7658], ["O", "8f", 0.1199, 0.4085, 0.1546], ["O", "8f", 0.1359, 0.2461, 0.6751], ["O", "8f", 0.1499, 0.0197, 0.006]], "relaxed_in": "r²SCAN+U (U = 2.5 eV on Fe)", "before_relaxation": {"source": "a measured one from the Crystallography Open Database", "space_group": "C2/c", "cell": {"a": 9.845, "b": 9.029, "c": 5.245, "beta": 104.78}, "sites": [["Ca", "4e", 0, 0.1997, 0.25], ["Fe", "4e", 0, 0.5925, 0.25], ["Si", "8f", 0.2122, 0.0924, 0.7675], ["O", "8f", 0.1196, 0.4099, 0.1523], ["O", "8f", 0.1372, 0.2464, 0.6768], ["O", "8f", 0.1499, 0.0197, 0.0074]]}}, "values": {"formation_energy_eV_per_atom": -2.93, "energy_above_hull_meV_per_atom": 0, "band_gap_eV": 3.14, "gap_is_direct": false, "least_direct_gap_eV": 3.15, "density_g_per_cm3": 3.64, "volume_Å3_per_atom": 11.31, "magnetic_order": "antiferromagnetic", "kind_of_order_is_decided_in_this_method": true, "net_moment_μB_per_formula_unit": 0.0, "dimensions_of_bonding": 3, "is_polar": false, "nearest_neighbours_Å": {"Si–O": 1.59, "Fe–O": 2.09, "Ca–O": 2.33}, "neighbours": {"Ca": "8 O (4 at 2.33 to 2.34 and 4 at 2.63 to 2.73 Å)", "Fe": "6 O (2 at 2.09 and 4 at 2.16 Å) [FeO₆ octahedron, angles 80 to 95°]", "Si": "4 O at 1.59 to 1.69 Å [SiO₄ tetrahedron, angles 104 to 117°]", "O1": "1 Si at 1.60 Å, 2 Fe at 2.16 Å and 1 Ca at 2.34 Å", "O2": "1 Si at 1.59 Å, 1 Fe at 2.09 Å and 1 Ca at 2.33 Å", "O3": "2 Si at 1.67 and 1.69 Å (136° apart) and 2 Ca at 2.63 and 2.73 Å"}, "shortest_distances_of_other_pairs_Å": {"Fe–Fe": 3.1, "Si–Si": 3.12, "Ca–Si": 3.13, "Ca–Fe": 3.24, "Fe–Si": 3.3}, "lowest_mixture_of_other_formulas": [{"formula": "CaSiO3", "space_group": "P-1", "share_of_atoms": 0.5, "formation_energy_eV_per_atom": -3.365, "structure_is_from": "the Materials Project"}, {"formula": "Fe2SiO4", "space_group": "Pnma", "share_of_atoms": 0.35, "formation_energy_eV_per_atom": -2.203, "structure_is_from": "the Materials Project"}, {"formula": "SiO2", "space_group": "P3_221", "share_of_atoms": 0.15, "formation_energy_eV_per_atom": -3.12, "structure_is_from": "the Materials Project"}], "energy_above_that_mixture_meV_per_atom": -8}, "measured": ["Measured at 298 K: a = 9.845 Å, b = 9.029 Å, c = 5.245 Å and β = 104.78° (Redhammer, American Mineralogist, 2006; COD 9010072). The relaxed volume is 0.3% larger. In the measured cell, the relaxed fractional coordinates put every atom within 0.02 Å of its measured place.", "The measured enthalpy of formation is −2.943 eV per atom, at 298 K, taken here to be of the form with space group C2/c (assessed by Robie and Hemingway, U.S. Geological Survey Bulletin 2131, 1995).", "The measured magnetic order is antiferromagnetic, at low temperature (quoted by Haselton et al., Geochimica et Cosmochimica Acta, 1987).", "The measured Néel temperature is 34.5 K, by adiabatic calorimetry, on a synthetic sample (Haselton et al., Geochimica et Cosmochimica Acta, 1987).", "The measured bulk modulus is 120.4 GPa, at room temperature, by Brillouin scattering, on a single crystal (quoted by Fan et al., American Mineralogist, 2020).", "The measured isotropic shear modulus is 61.8 GPa, at room temperature, by Brillouin scattering, on a single crystal (quoted by Fan et al., American Mineralogist, 2020). In a magnet, the spins and their domains can soften a measured modulus.", "The measured heat capacity is 17.53 J/(K·mol of atoms), at 298 K (assessed by Robie and Hemingway, U.S. Geological Survey Bulletin 2131, 1995).", "The measured standard entropy is 17.42 J/(K·mol of atoms), at 298 K (assessed by Robie and Hemingway, U.S. Geological Survey Bulletin 2131, 1995).", "The measured mean linear thermal expansion is 9.93 × 10⁻⁶/K, a mean over that range, from 297 to 1,273 K, by x-ray diffraction, on a synthetic single crystal (Cameron et al., American Mineralogist, 1973).", "A measured enthalpy of formation is usually for about 298 K, and from the elements in their standard states. It includes zero-point motion and the heat that the compound and its elements take up from 0 K, which a calculated formation energy leaves out.", "A real order can be non-collinear, or repeat over a longer distance than any of the few arrangements that are calculated.", "Measured: density 3.55 g/cm³ (hedenbergite (monoclinic pyroxene)).", "Measured: density 3.53 g/cm³ (hedenbergite).", "Measured: formation enthalpy -678.9 kcal/mol (hedenbergite).", "Measured: formation enthalpy -2839.9 kJ/mol, or -2.9434 eV/atom (hedenbergite, 298 K).", "Measured: formation enthalpy -2843.4 kJ/mol (hedenbergite, 298 K).", "Measured: volume 11.27 Å³/atom (298 K, diffraction).", "Measured: volume 11.27 Å³/atom (diffraction).", "Measured: volume 11.35 Å³/atom (diffraction)."], "notes_on_the_results": {"notes": ["Through its 8 O, Ca shares edges with 2 Ca, 3 Fe and 4 Si, and corners with 4 Si. Through its 6 O, Fe shares edges with 3 Ca and 2 Fe, and corners with 6 Si. Through its 4 O, Si shares edges with 2 Ca, and corners with 2 Ca, 3 Fe and 2 Si (Si–O–Si 136°).", "The relaxed crystal is itself among the listed phases, one from the Materials Project, and the Materials Project or the COD lists a sample in its space group.", "Occupations of the d shells' natural orbitals, out of 1 for each spin, with U = 2.5 eV on Fe: Fe, majority 1.00 × 3, 0.99 × 2 and minority 0.99, 0.10, 0.09, 0.03 × 2.", "The electrons with a U may settle in several states, and this is the lowest that a search found in this cell."]}, "run_times": {"relaxation_and_ground_state": ["r²SCAN+U single point, 9 runs: from 10 s (20 atoms, 48 k-points, light settings) to 21 s (20 atoms, 48 k-points, spin-polarised, light settings) on 4 vCPUs (AMD EPYC), summing to 2.5 min.", "r²SCAN+U single point, 12 runs (spin-polarised): from 7 s (20 atoms, 64 k-points, light settings) to 27 s (40 atoms, 90 k-points) on 16 vCPUs (AMD EPYC), summing to 2.4 min.", "r²SCAN+U search for the lowest filling of the orbitals, 2 runs (spin-polarised, light settings): 19 s (40 atoms, 6 k-points) and 36 s (20 atoms, 12 k-points) on 4 vCPUs (AMD EPYC).", "r²SCAN+U relaxation (20 atoms, 45 k-points, spin-polarised, 6 steps): 10 s on 16 vCPUs (AMD EPYC).", "r²SCAN+U single point with band energies, 2 runs (40 atoms, 90 k-points, spin-polarised): 35 s (bands at 25 k-points) and 73 s (bands at 81 k-points) on 16 vCPUs (AMD EPYC).", "Together these used 83 vCPU-minutes."]}}